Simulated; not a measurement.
{"material": "amorphous Si₅₀B₄₅Ti₅ oxide", "nominal_atomic_percent": {"B": 16.22, "O": 63.96, "Si": 18.02, "Ti": 1.8}, "how_its_cells_were_made": "The learned potential PET-MAD-S 1.6 cooled 6 melts of about 99 atoms (starting temperature 4200 to 4500 K) at 120 K/ps, with its pressure corrected to DFT's, to 45% of their starting temperature, and then to 300 K in a few ps. VASP, in r²SCAN+rVV10 without spin, then relaxed each glass's atoms and volume at 0 K. Springs kept the hot anions from pairing. So fast a quench leaves more disorder than a real glass has, and the composition may really crystallise or unmix.", "cells": 6, "density": {"method": "The volume that VASP's r²SCAN+rVV10 gave after the learned potential's quench.", "known_error": "It was 4% from the measured density (root mean square) in 45 oxide glasses and dense films.", "caution": "Some of these results are doubtful; see the notes after them.", "g_per_cm3": 2.11, "notes_on_the_results": {"caution": ["In cell 5, 11% of the volume lies over 2.2 Å from any atom, where another cell of this glass has 5%. Such holes can put the density, the conductivity and the dielectric constants far under a dense film's."]}}, "thermal_conductivity": {"method": "Calculated by the harmonic theory of Allen and Feldman, in r²SCAN+rVV10 without spin, by our plane-wave PAW DFT code. That relaxed each cell's atoms again at its volume, to 0.003 eV/Å, and found its force constants by perturbation theory, at 500 eV and Γ. They were interpolated to 4×4×4 wavevectors, with the long-ranged forces of the Born charges. A mode's diffusivity sums its couplings to the others by the heat flux, and we gave that sum's delta function a Gaussian's standard deviation of 1.7 to 1.8 meV, which is four spacings of the lower half of the modes. The modes have Bose–Einstein statistics, and the structure is frozen at every temperature. Anharmonicity, the long free paths of sound waves, any electrons' heat and a film's interfaces are left out.", "known_error": "It usually reads low, and it failed its check on films. For about 55 bulk oxide glasses at room temperature, it gave a median 0.8 of the measured value, and 0.65 to 1.1 for eight in ten. About a quarter of those were measured as diffusivities, which we multiplied by our own heat capacities. For 19 oxide and nitride films the median was 0.8 too, but that range was 0.5 to 1.6, and it predicted the changes between one laboratory's films no better than assuming none. In–Zn and In–Ga–Zn oxides read 0.45 to 0.75, and no oxide of Hf or Zr could be checked. Other temperatures are nearly unchecked, and the cold values can be much lower still, as Si₃N₄'s was at 100 K.", "numerical_tests": "In tests on three to fourteen oxide cells each, other k-points, a higher cutoff or HSE06 moved the value at 300 K by under 2%. Twice the atoms moved Al₂O₃'s by 2%, and SiO₂'s by −1 ± 8%. VASP's force constants, with our own sum, agreed within 3% in two cells.", "cautions": ["Some of these results are doubtful; see the notes after them."], "at_300_k_w_per_m_k": 0.726, "its_standard_error_over_the_cells": 0.02, "by_cell_at_300_k_w_per_m_k": {"1": 0.719, "2": 0.699, "3": 0.809, "4": 0.68, "5": 0.664, "6": 0.784}, "thermal_diffusivity_at_300_k_mm2_per_s": 0.441, "by_temperature_w_per_m_k": {"100 K": 0.375, "150 K": 0.505, "200 K": 0.599, "250 K": 0.67, "300 K": 0.726, "400 K": 0.808, "500 K": 0.863, "600 K": 0.903}, "notes_on_the_results": {"cautions": ["In cell 4, some interpolated modes away from Γ are imaginary, and are left out."]}}, "minimum_thermal_conductivity": {"method": "Cahill and Pohl's formula, for comparison, with the speeds of sound from Voigt's averages of VASP's r²SCAN+rVV10 elastic constants. For those a learned potential proposed how the ions follow a strain.", "known_error": "For about 75 oxides and nitrides, the value at 300 K was a median 1.0 times the measured one, and 0.7 to 1.6 for eight in ten. Such cells' Young's moduli average about a fifth under the measured ones, so the speeds are probably a tenth low.", "longitudinal_and_transverse_speeds_km_per_s": [4.91, 2.87], "at_300_k_w_per_m_k": 0.92, "at_high_temperature_w_per_m_k": 1.0}, "thermodynamics": {"method": "Our harmonic sums over the same r²SCAN+rVV10 modes of our DFT code, at constant volume.", "known_error": "They weren't checked against measurements. They leave out anharmonicity, expansion, the glass transition and the configurational entropy.", "heat_capacity_j_per_g_k": {"100 K": 0.292, "150 K": 0.44, "200 K": 0.569, "250 K": 0.681, "300 K": 0.778, "400 K": 0.932, "500 K": 1.04, "600 K": 1.12}, "vibrational_entropy_at_300_k_j_per_k_and_mole_of_atoms": 14.0, "zero_point_energy_mev_per_atom": 114.0}, "vibrations": {"method": "Our sums over the same harmonic r²SCAN+rVV10 modes and Allen–Feldman diffusivities of our DFT code, with the cells pooled. A participation ratio is 1 where all atoms share a mode's energy equally.", "known_error": "They weren't checked against measurements. In four cells of various glasses, VASP's wavenumbers agreed within about 5 cm⁻¹ (root mean square). So small a cell describes the lowest band poorly, and overstates a localised mode's participation ratio.", "columns": ["per cent of the modes", "their mean diffusivity in mm²/s", "per cent of the conductivity at 300 K", "their mean participation ratio at Γ", "per cent of the infrared intensity at Γ, by the Born charges of every cell"], "by_wavenumber_per_cm": {"0 to 100": [7.6, 0.747, 22.7, 0.45, 0.0], "100 to 200": [11.0, 0.612, 26.2, 0.43, 0.1], "200 to 300": [9.8, 0.474, 16.8, 0.41, 0.5], "300 to 400": [10.7, 0.401, 13.8, 0.43, 2.5], "400 to 500": [9.2, 0.309, 8.0, 0.42, 5.3], "500 to 600": [6.2, 0.229, 3.4, 0.34, 3.0], "600 to 700": [8.1, 0.243, 3.7, 0.26, 3.8], "700 to 800": [5.9, 0.256, 2.3, 0.29, 3.3], "800 to 900": [4.6, 0.14, 0.8, 0.21, 4.9], "900 to 1000": [4.9, 0.139, 0.6, 0.18, 10.5], "1000 to 1100": [5.3, 0.149, 0.5, 0.15, 17.0], "1100 to 1200": [5.4, 0.167, 0.5, 0.15, 11.1], "1200 to 1300": [2.4, 0.116, 0.1, 0.09, 10.0], "1300 to 1400": [5.0, 0.299, 0.4, 0.14, 19.5], "1400 to 1500": [3.7, 0.347, 0.2, 0.14, 7.7], "1500 to 1600": [0.3, 0.223, 0.0, 0.08, 0.8]}}, "dielectric_response": {"method": "Perturbation theory in r²SCAN+rVV10 by our DFT code, on a shifted 2×2×2 mesh, with the ions' part from the harmonic modes at Γ. One soft mode can dominate that part in a cell, so these are medians over every cell.", "known_error": "These weren't themselves checked against measurements. In 356 oxide cells both constants were a median 2% above those of a method in VASP, whose static constant erred by about 25% against measured oxides. That one was 1.6 to 1.8 times too high for five of nine films with much La or Zr, and only 0.4 to 0.6 of the four highest measured constants, those of Nb₂O₅, SrTa₂O₆, LaLuO₃ and a bismuth borate.", "electronic_dielectric_constant": 2.22, "static_dielectric_constant": 3.88, "mean_born_charges_e": {"B": 2.26, "O": -1.61, "Si": 3.31, "Ti": 3.76}}, "run_times": ["r²SCAN+rVV10 relaxation, perturbation theory with a field and Allen–Feldman sums in our DFT code, 6 runs (97 to 100 atoms): 365 to 583 s each on 16 vCPUs (AMD EPYC)."]}